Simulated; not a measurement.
{"formula": "VSbO2", "space_group": "C2/m", "property": "electric field gradients and quadrupole couplings", "method": {"name": "r²SCAN+U (U = 1 eV on V)", "program": "dft", "known_error": "In our tests on 74 crystals, none a known magnet or with a U, 83 quadrupole couplings lay typically 10% from the measured ones, but small ones can be far off, and in four salts with nearly degenerate d orbitals Fe's Mössbauer splittings were mostly 1.6 to 3 times too large."}, "notes": ["The gradients are for atoms at rest. Vzz is the tensor's principal value of largest size. A coupling is the size of eQVzz/h, for the isotope's tabulated quadrupole moment Q (Stone, IAEA, INDC(NDS)-0833, 2021).", "Spin–orbit coupling is left out, which can move the gradients at and beside Sb. In our tests it moved some heavy elements' by next to nothing, and Bi's in Bi₂Se₃ by over half.", "The gradients are those of the magnetic state, whose order, uneven filling of the orbitals or slight distortion can give a site a gradient or an asymmetry that the structure's symmetry forbids. Where it makes a site's atoms differ, the largest is given. An NQR line leaves out the hyperfine field of that order, which would split it.", "The remaining notes are on the crystal's structure and ground state.", "r²SCAN+U can choose the wrong magnetic order, or give one to a crystal that really has none.", "With a U, an order of the d orbitals can distort a crystal far more than it really does."], "caution": "Some of these results are doubtful; see the notes after them.", "values": {"sites": {"V": {"Vzz_1e21_V_per_m2": -7.06, "asymmetry": 0.39, "isotope": "51V", "quadrupole_coupling_size_MHz": 8.88, "highest_NQR_line_MHz": 1.87}, "Sb": {"Vzz_1e21_V_per_m2": 37.8, "asymmetry": 0.01, "Vzz_axis": "towards a neighbouring O", "isotope": "121Sb", "quadrupole_coupling_size_MHz": 497, "highest_NQR_line_MHz": 149}, "O": {"Vzz_1e21_V_per_m2": 3.54, "asymmetry": 0.2, "isotope": "17O", "quadrupole_coupling_size_MHz": 2.19, "highest_NQR_line_MHz": 0.651}}}, "structure": {"cell": {"a": 5.568, "b": 3.063, "c": 6.753, "beta": 106.02}, "sites": [["V", "2a", 0, 0, 0], ["Sb", "2d", 0, 0.5, 0.5], ["O", "4i", 0.3868, 0, 0.1541]], "relaxed_in": "r²SCAN+U (U = 1 eV on V)", "starting_structure": "a calculated one from the Alexandria database"}, "ground_state": {"method": "r²SCAN+U", "program": "dft", "energy_above_hull_meV_per_atom": 183, "magnetic_order": "ferromagnetic", "kind_of_order_is_decided_in_this_method": false}, "notes_on_the_results": {"notes": ["By Löwdin's projections, Sb's p orbital along the axis of Vzz holds 0.56 electrons, and the two across it 1.01 each on average. These counts move charge from anions to cations, so they compare only between sites with like neighbours, and to about 0.03 electron. In our tests such counts followed large changes of a gradient, but not always those of about 10%.", "At V and O, a coarser mesh of k-points may change the gradient by up to a quarter, or by 0.04 × 10²¹ V/m² where it is small.", "The remaining notes are on the crystal's structure and ground state.", "The crystal's relaxation began in space group R-3m with 4 atoms in the primitive cell, and didn't keep that symmetry.", "The magnetic order is undecided, since the lowest states are too close to rank with confidence.", "The electrons with a U may settle in several states, and this is the lowest that a search found in this cell.", "The crystal comes out as a metal with its U, which suits insulators: a U favours moments, and an order of charges or orbitals that would open a gap can be missed."]}, "run_times": {"this_property": ["r²SCAN+U single point with electric field gradients, 2 runs (4 atoms, spin-polarised): 68 s (6,912 k-points) and 3.2 min (20,800 k-points) on 16 vCPUs (AMD EPYC).", "r²SCAN+U single point (4 atoms, 3,840 k-points, spin-polarised): 38 s on 16 vCPUs (AMD EPYC).", "Together these used 79 vCPU-minutes."]}}